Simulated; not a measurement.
{"formula": "Sc6PtP2Se3", "space_group": "C2/m", "property": "Bader charges", "method": {"name": "r²SCAN, with Bader's analysis of the density", "program": "our DFT code", "known_error": "In our tests on over 100 crystals, our DFT code's and VASP's mean charges of an element differed by 0.01 e in the median, and by about 0.3 e at most, in perchlorates, where our DFT code's match a calculation with all the electrons."}, "notes": ["A Bader charge is not an oxidation state: in a salt it's usually smaller, and in an alloy it also counts how the atoms share the space.", "Our own script averages the atoms' charges, and gives any maximum of the density on a bond between two like atoms of a non-metal or metalloid to those atoms.", "Electrons between the atoms, as in an electride, count as an atom's unless the density has a maximum there.", "The values leave out spin–orbit coupling."], "structure": {"cell": {"a": 16.805, "b": 3.792, "c": 7.728, "beta": 103.66}, "sites": [["Sc", "4i", 0.1655, 0, 0.0978], ["Sc", "4i", 0.1726, 0, 0.5716], ["Sc", "4i", 0.4947, 0, 0.7577], ["Pt", "2a", 0, 0, 0], ["P", "4i", 0.3327, 0, 0.6646], ["Se", "2c", 0, 0, 0.5], ["Se", "4i", 0.3324, 0, 0.168]], "relaxed_in": "r²SCAN", "starting_structure": "a calculated one from the Alexandria database"}, "values": {"mean_charges_e": {"Sc": 1.67, "Pt": -2.0, "P": -1.88, "Se": -1.42}, "mean_basin_volumes_Å3": {"Sc": 10.9, "Pt": 30.9, "P": 27.6, "Se": 29.2}}, "ground_state": {"method": "r²SCAN", "program": "our DFT code", "energy_above_hull_meV_per_atom": 66, "magnetic_order": "none"}, "run_times": {"this_property": ["Our DFT code, r²SCAN single point with Bader charges (12 atoms, 450 k-points): 23 s on 16 vCPUs (AMD EPYC)."]}}